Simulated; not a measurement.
{"formula": "AcCrO3", "space_group": "Pm-3m", "property": "electric field gradients and quadrupole couplings", "method": {"name": "r²SCAN+U (U = 1 eV on Cr)", "program": "dft", "known_error": "In our tests on 74 crystals, none a known magnet or with a U, 83 quadrupole couplings lay typically 10% from the measured ones, but small ones can be far off, and in four salts with nearly degenerate d orbitals Fe's Mössbauer splittings were mostly 1.6 to 3 times too large."}, "notes": ["The gradients are for atoms at rest. Vzz is the tensor's principal value of largest size. A coupling is the size of eQVzz/h, for the isotope's tabulated quadrupole moment Q (Stone, IAEA, INDC(NDS)-0833, 2021).", "The gradients are those of the magnetic state, whose order, uneven filling of the orbitals or slight distortion can give a site a gradient or an asymmetry that the structure's symmetry forbids. Where it makes a site's atoms differ, the largest is given. An NQR line leaves out the hyperfine field of that order, which would split it.", "The values leave out spin–orbit coupling.", "The remaining notes are on the crystal's structure and ground state.", "In our tests on oxides, the gap in r²SCAN with a U missed measured ones by 0.5 eV on average, and was about as often too wide as too narrow.", "r²SCAN+U can choose the wrong magnetic order, or give one to a crystal that really has none."], "values": {"sites": {"Cr": {"Vzz_1e21_V_per_m2": 0.0}, "Ac": {"Vzz_1e21_V_per_m2": 0.0}, "O": {"Vzz_1e21_V_per_m2": 4.75, "asymmetry": 0.0, "Vzz_axis": "along ⟨100⟩ (towards a neighbouring Cr)", "isotope": "17O", "quadrupole_coupling_size_MHz": 2.94, "highest_NQR_line_MHz": 0.881}}}, "structure": {"cell": {"a": 3.939}, "sites": [["Cr", "1a", 0, 0, 0], ["Ac", "1b", 0.5, 0.5, 0.5], ["O", "3d", 0.5, 0, 0]], "relaxed_in": "r²SCAN+U (U = 1 eV on Cr)", "starting_structure": "a calculated one from the Materials Project"}, "ground_state": {"method": "r²SCAN+U", "program": "dft", "energy_above_hull_meV_per_atom": 0, "magnetic_order": "antiferromagnetic"}, "notes_on_the_results": {"notes": ["Among the atoms of O, Vzz lies along 3 different directions.", "By Löwdin's projections, O's p orbital along the axis of Vzz holds 1.59 electrons, and the two across it 1.69 each on average. These counts move charge from anions to cations, so they compare only between sites with like neighbours, and to about 0.03 electron. In our tests an imbalance of under 0.2 electron followed the gradient poorly."]}, "run_times": {"this_property": ["r²SCAN+U single point with electric field gradients (10 atoms, 7×7×7 k-mesh, spin-polarised): 17 s on 4 vCPUs (Intel Xeon).", "r²SCAN+U single point (10 atoms, 7×7×7 k-mesh, spin-polarised): 18 s on 4 vCPUs (Intel Xeon).", "Together these used 2.3 vCPU-minutes."]}}